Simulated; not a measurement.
{"formula": "La10Si8O3", "space_group": "P6/mmm", "property": "vacancy", "of": {"defect": "La vacancy", "site": ["La", "6l", 0.2097, 0.4194, 0], "charge": 0}, "method": {"name": "r²SCAN supercell, relaxed in a fixed cell", "program": "dft", "known_error": "In 25 pure metals the vacancy's energy was 0.3 eV from the measured one on average and up to 1.1 eV off; no alloy or metallic compound was checked, and of magnetic compounds only two oxides, whose O vacancies were 0.3 and 0.9 eV too high."}, "notes": ["It is in a supercell of 63 atoms that repeats every 11.0 Å.", "Its cell was run without spin, so no moment was looked for.", "In the compound the chemical potential of La is at most its element's, and wherever it is lower, the vacancy costs less by as much.", "An element's sites are numbered in the order in which the structure lists them."], "structure": {"cell": {"a": 10.982, "c": 4.679}, "sites": [["La", "1a", 0, 0, 0], ["La", "3g", 0.5, 0, 0.5], ["La", "6l", 0.2097, 0.4194, 0], ["Si", "2d", "1/3", "2/3", 0.5], ["Si", "6k", 0.2172, 0, 0.5], ["O", "3f", 0.5, 0, 0]], "relaxed_in": "r²SCAN", "starting_structure": "a measured one from the Crystallography Open Database"}, "values": {"formation_energy_with_its_atom_put_in_its_element_eV": 2.01, "the_same_with_no_atom_moved_eV": 3.38, "element_as": "double hcp La (space group P6_3/mmc)", "change_of_net_moment_muB": null}, "ground_state": {"method": "r²SCAN", "program": "dft", "energy_above_hull_meV_per_atom": 8, "magnetic_order": "none"}, "notes_on_the_results": {"notes": ["Of the sites that DFT relaxed, the cheapest is La3.", "Relaxing moves the nearest atoms: 2 O by 0.38 Å outwards; 6 Si by 0.06 to 0.21 Å outwards.", "The vacancy is set against the supercell relaxed without it, which lies 0.08 eV under the undistorted crystal. A learned potential (PET-OMat) gave DFT its first guesses, and found no other low minimum by pushing the atoms around this vacancy. From the undistorted crystal, DFT reached the same energy. Also relaxed: La2 from a pushed guess, 0.05 eV higher (its largest move is O's 0.47 Å); La2 from its first guess, 0.38 eV higher (its largest move is La's 0.21 Å). Part of that comparison is only on the relaxation's coarser k-points. A further site was relaxed only with that potential, which puts La1 higher, though it can misrank them."]}, "run_times": {"this_property": ["The learned potential PET-OMat, relaxations of a supercell with a vacancy (62 atoms, 3 defect positions): 63 s on 16 vCPUs (AMD EPYC).", "r²SCAN relaxation in a fixed cell, 5 runs (18 k-points): from 33 s (62 atoms, 5 steps) to 98 s (62 atoms, 8 steps) on 16 vCPUs (AMD EPYC), summing to 5.1 min.", "r²SCAN single point, 6 runs: from 16 s (21 atoms, 324 k-points) to 3.0 min (62 atoms, 108 k-points) on 16 vCPUs (AMD EPYC), summing to 9.9 min.", "r²SCAN single point (21 atoms, 54 k-points): 20 s on 4 vCPUs (AMD EPYC).", "Together these used 4.3 vCPU-hours.", "Its runs, timed or not, include those on the perfect crystal, but not any shared ones behind its element's energy."]}}